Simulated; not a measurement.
{"material": "amorphous Zr₈₀Co₂₀", "nominal_atomic_percent": {"Co": 20.0, "Zr": 80.0}, "how_its_cells_were_made": "The learned potential PET-OMat-S 1.0 cooled 6 melts of about 100 atoms (starting temperature 1800 to 2100 K) at 14 to 44 K/ps, with its pressure corrected to DFT's, to 45% of their starting temperature, and then to 300 K in a few ps. VASP, in r²SCAN at one k-point, with collinear spin from a ferromagnetic start, then relaxed each glass's atoms and volume at 0 K. So fast a quench leaves more disorder than a real glass has, and the composition may really crystallise or unmix.", "cell": "Number 2 of 6. One cell's values scatter about the glass's.", "atoms_in_the_cell": {"Co": 20, "Zr": 80}, "structure": {"method": "A learned potential's quench, relaxed in r²SCAN by VASP.", "cubic_cell_side_angstrom": 12.715, "positions_angstrom": {"Co": [[5.26, 3.77, 11.11], [3.22, 0.46, 0.63], [9.77, 4.47, 3.64], [1.13, 12.12, 1.93], [1.61, 0.53, 8.85], [1.79, 11.21, 4.01], [10.79, 12.53, 10.98], [7.38, 5.41, 6.81], [7.68, 1.14, 0.29], [8.34, 7.7, 7.15], [1.48, 3.27, 9.99], [1.28, 6.66, 11.43], [11.01, 9.45, 2.69], [4.38, 5.68, 9.2], [11.14, 11.08, 6.58], [1.69, 7.54, 4.12], [4.74, 12.05, 11.64], [11.49, 0.91, 2.16], [5.08, 9.01, 6.09], [10.13, 4.21, 10.81]], "Zr": [[11.37, 11.38, 0.78], [4.09, 0.44, 8.24], [1.18, 2.79, 7.56], [6.01, 7.58, 8.18], [5.64, 9.42, 11.77], [3.28, 10.69, 0.77], [11.3, 4.12, 8.63], [9.62, 6.05, 5.84], [3.19, 2.27, 5.64], [1.13, 6.29, 1.45], [8.99, 12.43, 2.24], [5.99, 2.47, 6.4], [1.07, 9.01, 11.86], [9.02, 2.96, 6.71], [8.19, 2.98, 1.92], [5.8, 10.84, 9.27], [10.49, 8.87, 7.87], [0.86, 12.01, 11.83], [6.74, 7.53, 4.97], [2.95, 1.51, 11.12], [6.94, 1.04, 3.88], [8.8, 9.65, 1.34], [11.3, 7.85, 0.68], [11.87, 3.88, 5.58], [0.05, 4.31, 11.77], [8.12, 9.05, 9.92], [8.3, 11.84, 11.67], [7.67, 3.84, 11.82], [3.72, 9.52, 3.96], [4.08, 6.44, 3.5], [3.18, 4.83, 11.77], [3.47, 0.41, 3.03], [2.91, 7.39, 6.61], [12.34, 1.57, 10.16], [9.21, 1.92, 9.82], [4.91, 12.09, 5.63], [10.16, 1.95, 4.05], [11.4, 1.02, 7.07], [2.66, 3.71, 2.07], [12.43, 6.64, 6.8], [5.93, 5.36, 1.29], [7.38, 4.46, 4.42], [8.86, 6.11, 9.24], [3.98, 3.29, 8.91], [2.88, 11.0, 10.17], [1.54, 12.41, 6.23], [5.95, 6.34, 11.05], [6.91, 3.94, 8.83], [5.12, 2.35, 0.65], [7.21, 0.36, 7.77], [3.31, 10.14, 7.35], [12.02, 3.92, 2.49], [6.06, 8.47, 1.84], [6.88, 10.52, 3.85], [3.59, 7.65, 0.66], [11.87, 11.7, 3.93], [1.64, 5.55, 9.02], [10.85, 9.76, 10.96], [8.84, 6.8, 2.64], [6.13, 1.27, 10.61], [11.81, 6.91, 3.69], [11.59, 6.84, 10.42], [12.64, 11.36, 8.81], [4.86, 5.17, 6.46], [0.4, 9.39, 5.59], [7.5, 10.03, 6.86], [9.53, 11.65, 8.85], [0.89, 9.39, 2.38], [3.42, 7.87, 10.05], [0.77, 1.73, 0.74], [6.01, 12.08, 1.28], [1.71, 5.11, 4.8], [9.12, 12.2, 5.57], [9.77, 9.11, 4.78], [8.38, 7.16, 12.35], [4.94, 3.31, 3.58], [10.2, 5.01, 0.49], [0.75, 1.72, 4.0], [10.31, 1.81, 12.69], [0.87, 8.56, 8.66]]}}, "density": {"method": "The volume that VASP's r²SCAN gave after the learned potential's quench.", "known_error": "Against 31 measured amorphous metals it was 3% high on average, and its root-mean-square error in a change was 9%.", "g_per_cm3": 6.85}}